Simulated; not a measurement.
{"formula": "YNiBC", "space_group": "P4/nmm", "property": "electron–phonon coupling and superconductivity", "method": {"name": "Harmonic phonons and their coupling to the electrons by linear response in r²SCAN, without spin–orbit coupling, and then the isotropic Eliashberg equations, with an assumed μ* of 0.13, the conventional value (arXiv:cond-mat/9604124), which we take at the phonons' root mean square energy", "program": "dft", "known_error": "In our tests on 39 superconductors it gave 0.3 to 5.5 times the measured transition temperature, and typically 1.3 times, on 20 its λ was typically 1.5 times the value inferred from experiment, and a few metals that hardly superconduct, or don't, got transitions of up to 12 K."}, "notes": ["The mesh of phonons stands for a supercell 13 Å wide. The electrons' smearing of 0.4 eV, with which the phonons were calculated, can hide a weak charge-density wave. For the sums over the Fermi surface, the phonons and their coupling were interpolated onto a much denser mesh.", "A transition temperature of zero means that none was found down to 0.1 K."], "caution": "Some of these results are doubtful; see the notes after them.", "structure": {"origin_choice": 2, "cell": {"a": 3.574, "c": 7.541}, "sites": [["Y", "2c", 0.25, 0.25, 0.3343], ["Ni", "2a", 0.75, 0.25, 0], ["B", "2c", 0.25, 0.25, 0.8562], ["C", "2c", 0.25, 0.25, 0.6582]], "relaxed_in": "r²SCAN", "starting_structure": "a calculated one from the Materials Project"}, "values": {"electron_phonon_coupling_lambda": 0.19, "lambda_by_the_element_that_moves": {"Y": 0.05, "Ni": 0.05, "B": 0.05, "C": 0.05}, "three_lowest_branches_share_of_lambda_percent": 16, "most_strongly_coupled_share_of_the_zone_that_gives_half_of_lambda_percent": 31, "superconducting_temperature_K": 0.0, "superconducting_temperature_at_other_mu_star_K": {"0.10": 0, "0.16": 0}, "superconducting_temperature_anisotropic_K": 0.0, "sommerfeld_coefficient_with_phonon_enhancement_mJ_per_K2_per_mol_of_formula_units": 1.8, "states_of_both_spins_at_fermi_level_per_eV_per_atom": 0.16, "plasma_energy_eV": 3.4, "root_mean_square_fermi_speed_1e6_m_per_s": 0.58, "coupling_weighted_logarithmic_mean_phonon_energy_meV": 35, "coupling_weighted_root_mean_square_phonon_energy_meV": 49, "lambda_times_mean_square_phonon_energy_meV2": 470, "phonon_energy_below_which_half_of_lambda_lies_meV": 49, "highest_phonon_energy_meV": 140}, "measured": ["Measured: superconducting temperature 0.7 K."], "ground_state": {"method": "r²SCAN", "program": "dft", "energy_above_hull_meV_per_atom": 0, "magnetic_order": "none"}, "notes_on_the_results": {"notes": ["With an eighth of the points on the mesh for the Fermi surface, λ comes out 2% higher. The full mesh's density of states is within 3% of the converged one. The phonons' own mesh wasn't refined. At q = (0, 0, 0.5), q = (0.5, 0, 0.5) and q = (0.5, 0.5, 0.5) in the reciprocal axes of the cell that is given, where a distortion would double the primitive cell, the phonons are merely interpolated, so an instability there could be missed."]}, "run_times": {"this_property": ["r²SCAN single point, 2 runs (8 atoms): 5 s (100 k-points) and 12 s (968 k-points) on 4 vCPUs (AMD EPYC).", "r²SCAN relaxation (8 atoms, 384 k-points, 4 steps): 12 s on 4 vCPUs (AMD EPYC).", "r²SCAN DFPT electron–phonon coupling with its ground state, Boltzmann resistivity and Eliashberg equations (8 atoms, 432 k-points, 16-point q-mesh, 8,192-point fine k- and q-mesh): 25 min on 60 vCPUs (Intel Xeon).", "Together these used 25 vCPU-hours."]}}